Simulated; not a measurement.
{"material": "amorphous HfO₂", "defect": "Sc in place of Hf", "method": "These results are calculated by density functional theory, in the hybrid HSE06 unless a key names another functional. The film is modelled by 6 periodic cells, with no surface, which were chosen from 12 for a low energy and a wide gap. First the learned potential PET-MAD-S 1.6 quenched them from the melt at about 70 K/ps, with springs to keep hot anions from pairing. r²SCAN then aged each by keeping whichever of over 100 local disturbances lowered it, and r²SCAN+rVV10 relaxed it to zero stress. Plain r²SCAN then relaxed its atoms once more. Each site is a random Hf atom of a cell. The film only relaxes about the defect, and isn't melted or annealed with it, so an impurity that was there during growth may be bonded otherwise. Our plane-wave PAW DFT code relaxed each charge at fixed volume and spin, first in r²SCAN (500 eV) from distorted starts and from the neighbouring charges' structures, and then in HSE06 (450 eV) from the best of those, at Γ. Spin–orbit coupling and zero-point motion are left out. Charged cells have Kumagai and Oba's correction, and vertical levels that of Gake et al., both in our own code, with the film's dielectric constants from perturbation theory in r²SCAN, at Γ in one to three of its cells.", "known_error": "In our tests, mostly on vacancies, H and main-group guests in oxides and nitrides, a site's thermodynamic level in HSE06 moved by 0.05 eV in VASP at the same structures (root mean square), by 0.2 in a cell four times as large, and by 0.2 with 60% more starts, which moved a mean of six sites by 0.1. Most hardly moved, and a few by 1 eV or more. Those starts moved HSE06's vertical levels by 0.4 eV, and formation energies in both HSE06 and r²SCAN by 0.2, apart from two sites in Si₃N₄. Where we compared them, HSE06's gaps of such cells lay from about 1.5 eV under measured ones (SiO₂ and AlN) to about 1 over (Nb₂O₅), so whether a level near an edge is in a real film's gap isn't settled.", "check_against_measurements": "In HSE06, eleven vertical levels in amorphous oxides were 0.9 eV from measured absorption, photoemission and detrapping energies (root mean square), which misses our bar of 0.6, though an absorption also has the attraction that these leave out. The error in a change was 1.2 eV, against 2.1 for predicting none. HSE06's thermodynamic levels in two silicate glasses failed against redox potentials in melts: under 80% of pairs were in order, and changes were worse than predicting none. A melt compensates each charge and these cells don't, and the errors follow the defect's charge, by about 1 eV for each unit.", "definitions": "A level is the Fermi level at which two relaxed charges are equal in energy, whatever barrier lies between them. A vertical level keeps the atoms of its first charge, and has no attraction between electron and hole. Each method's edges are its own highest filled and lowest empty levels of the same cell with nothing added. They can be tail states, and they and the film's own traps can lie on the miscoordinated atoms that a fast quench leaves. U is the level at which a charge gains an electron less that at which it loses one. It is given only at sites where every carrier is on or beside the defect, and the spin on the Sc changes in both steps with no bond between anions made or broken, so its mean needn't be the difference of the mean levels. A carrier counts as spread if under about half of it lies in a sphere of 15 atoms' volume. So small a cell can't hold a shallow, hydrogen-like state. A state with no unpaired electron is spin-restricted. Each method has its own state of each charge, which is the lowest that it found, except that one with a spread carrier has to be 0.7 eV lower to count, and one with a carrier trapped elsewhere 0.5 eV. Charges that weren't tried can be lower, as the film itself can trap further carriers. A bond is any contact within 0.45 Å of the covalent radii's sum that no third atom bridges at over 80°. Formation energies have the Fermi level at the method's own valence edge, and exchange atoms with hcp Sc and hcp Hf. They leave out what the glass itself gained, where undoing the defect shows a gain. If the Sc held all the change, its formal valence would be the charge plus 4. An atom's spin or share is that in its Voronoi cell.", "charges_tried": ["0", "−1"], "site": "2 of 6", "place_angstrom": [6.6, 9.41, 0.5], "bonds_of_the_Hf_that_was_there_in_r2scan": "O at 2.04, O at 2.05, O at 2.05, O at 2.07, O at 2.08, O at 2.15 Å", "the_host_cells_atoms_by_number_of_bonds_in_r2scan": {"Hf": {"6": 9, "7": 20, "8": 6, "9": 1}, "O": {"2": 1, "3": 37, "4": 32, "5": 2}}, "structure_before_relaxing_made_from_the_r2scan_host": {"lattice_angstrom": [[10.716, 0.198, -0.135], [0.195, 10.856, 0.181], [-0.131, 0.181, 10.721]], "positions_angstrom": {"Hf1": [1.67, 3.96, 5.41], "Hf2": [6.84, 9.04, 3.73], "Hf3": [1.4, 0.49, 5.13], "Hf4": [10.37, 1.7, 2.47], "Hf5": [6.75, 5.89, 2.44], "Hf6": [5.94, 1.47, 8.75], "Hf7": [9.3, 11.17, 10.78], "Hf8": [10.06, 5.91, 7.61], "Hf9": [9.34, 3.9, 4.69], "Hf10": [2.89, 4.46, 9.14], "Hf11": [5.9, 4.32, 7.35], "Hf12": [5.94, 4.17, 10.67], "Hf13": [2.96, 1.64, 7.52], "Hf14": [10.06, 9.2, 4.92], "Hf15": [5.26, 6.97, 9.06], "Hf16": [3.14, 9.58, 9.57], "Hf17": [7.66, 6.71, 5.67], "Hf18": [2.44, 4.19, 1.81], "Hf19": [4.82, 9.37, 6.46], "Hf20": [9.97, 4.2, 0.06], "Hf21": [1.61, 8.99, 2.24], "Hf22": [10.19, 6.52, 2.88], "Hf23": [7.77, 9.19, 8.01], "Hf24": [6.88, 1.93, 2.2], "Hf25": [0.23, 10.12, 8.13], "Hf26": [4.4, 6.13, 4.87], "Hf27": [4.11, 7.13, 1.28], "Hf28": [2.0, 7.46, 6.84], "Hf29": [1.72, 1.21, 0.14], "Hf30": [8.98, 7.84, 10.76], "Hf31": [9.47, 2.66, 7.6], "Hf32": [4.57, 2.64, 4.63], "Hf33": [1.31, 6.86, 10.36], "Hf34": [4.22, 10.75, 2.73], "Hf35": [7.54, 0.67, 5.51], "O36": [5.91, 6.32, 6.53], "O37": [1.08, 9.46, 6.24], "O38": [8.3, 10.36, 4.19], "O39": [10.89, 7.74, 1.1], "O40": [1.42, 5.94, 8.25], "O41": [3.9, 3.96, 0.49], "O42": [8.36, 4.91, 6.44], "O43": [4.77, 8.72, 10.52], "O44": [1.63, 2.27, 1.87], "O45": [2.92, 12.92, 5.52], "O46": [9.86, 4.17, 8.78], "O47": [5.77, 6.01, 0.48], "O48": [3.08, 4.05, 3.8], "O49": [10.38, 2.18, 0.23], "O50": [2.34, 2.45, 9.4], "O51": [8.77, 2.79, 3.06], "O52": [10.02, 6.48, 9.68], "O53": [5.26, 10.09, 4.49], "O54": [4.22, 5.5, 7.98], "O55": [8.57, 6.46, 1.55], "O56": [6.48, 1.84, 4.32], "O57": [3.57, 8.38, 7.98], "O58": [6.67, 10.97, 7.29], "O59": [7.33, 10.84, 9.79], "O60": [0.13, 5.08, 4.43], "O61": [7.0, 8.8, 5.87], "O62": [0.42, 2.4, 4.34], "O63": [8.83, 2.14, 5.75], "O64": [1.35, 4.74, 10.56], "O65": [10.68, 10.97, 4.02], "O66": [6.36, 8.0, 1.96], "O67": [7.37, 2.75, 7.96], "O68": [8.59, 9.35, 1.06], "O69": [3.64, 8.67, 2.54], "O70": [2.53, 3.62, 7.25], "O71": [4.54, 1.8, 2.78], "O72": [8.55, 0.98, 1.52], "O73": [10.65, 4.05, 6.44], "O74": [2.51, 5.83, 5.66], "O75": [3.22, 0.0, 0.67], "O76": [6.55, 5.36, 8.98], "O77": [4.63, 5.95, 2.85], "O78": [8.79, 7.82, 4.11], "O79": [1.26, 8.44, 8.75], "O80": [4.18, 0.38, 8.78], "O81": [0.54, 10.55, 1.32], "O82": [3.32, 10.74, 6.54], "O83": [2.19, -0.24, 3.37], "O84": [8.21, 5.38, 3.88], "O85": [5.37, 4.34, 5.25], "O86": [2.31, 6.24, 1.68], "O87": [6.34, 3.89, 2.11], "O88": [6.27, 7.04, 4.18], "O89": [4.9, 2.24, 6.76], "O90": [5.87, 8.63, 8.04], "O91": [10.81, 4.87, 1.8], "O92": [6.27, 1.91, 0.17], "O93": [0.72, 1.14, 7.0], "O94": [8.09, 4.01, 0.23], "O95": [6.27, 10.57, 2.16], "O96": [10.72, 7.36, 6.23], "O97": [2.37, 8.43, 0.4], "O98": [3.75, 7.97, 5.53], "O99": [9.25, 10.14, 6.7], "O100": [8.51, 7.34, 7.49], "O101": [0.61, 8.02, 3.7], "O102": [9.55, 9.42, 9.36], "O103": [4.92, 3.32, 8.99], "O104": [7.22, 8.08, 9.89], "O105": [3.35, 6.57, 10.04], "O106": [1.63, 10.9, 9.43], "O107": [9.58, 1.03, 8.72], "Sc108": [6.6, 9.41, 0.5]}}, "gap_in_hse06_ev": 5.43, "gap_in_r2scan_ev": 4.33, "levels": [{"charges": "0/−1", "above_valence_edge_in_hse06_ev": 0.95, "below_conduction_edge_in_hse06_ev": 4.48, "above_valence_edge_in_r2scan_ev": 0.3, "notes_on_hse06": ["Here a carrier lies mainly on the film's atoms beyond the defect's first neighbours at charge 0, in a trap that the film has anyway or that the defect made."]}], "states_in_hse06": [{"charge": "0", "unpaired_electrons": 1, "carriers": "some trapped elsewhere in the film", "lowest_of_the_charges_tried_at_fermi_levels": "below 0.95 eV", "formation_energy_in_r2scan_ev": 1.76, "bonds_of_the_added_Sc": "O at 2.03, O at 2.04, O at 2.07, O at 2.08, O at 2.11, O at 2.19 Å", "atoms_with_most_spin": [{"atom": "O94", "spin": 0.79, "from_the_added_atom_angstrom": 5.3, "bonds": "Hf at 2.07, Hf at 2.15 Å"}, {"atom": "O76", "spin": 0.13, "from_the_added_atom_angstrom": 4.8, "bonds": "Hf at 2.07, Hf at 2.12, Hf at 2.15 Å"}], "other_minima": [{"uncorrected_energy_over_this_in_hse06_ev": 0.37, "unpaired_electrons": 1}, {"uncorrected_energy_over_this_in_hse06_ev": 0.48, "unpaired_electrons": 1}], "unpaired_electrons_tried_in_either_method": [1], "starts": {"HSE06": 3, "r²SCAN": 8}, "largest_force_ev_per_angstrom": 0.052, "relaxed_positions_of_atoms_that_moved_over_0.15_angstrom": {"Hf12": [5.77, 4.11, 10.69], "O94": [8.03, 4.22, 0.08]}}, {"charge": "−1", "unpaired_electrons": 0, "lowest_of_the_charges_tried_at_fermi_levels": "above 0.95 eV", "formation_energy_in_r2scan_ev": 2.06, "correction_included_in_hse06_ev": 0.26, "bonds_of_the_added_Sc": "O at 2.04, O at 2.05, O at 2.08, O at 2.08, O at 2.12, O at 2.17 Å", "unpaired_electrons_tried_in_either_method": [0], "starts": {"HSE06": 1, "r²SCAN": 7}, "largest_force_ev_per_angstrom": 0.034}]}